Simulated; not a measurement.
{"formula": "Zr2Ir5Si3", "space_group": "Cmc2_1", "property": "plasma frequency and Fermi velocity", "method": {"name": "r²SCAN", "program": "The DFT code and BoltzTraP2 26.3.1", "known_error": "In our tests on 28 metals, its plasma frequencies missed the measured ones by 13% in the median and were mostly too high, most of all in the magnets Fe and FeSn, at 1.7 and 2.6 times the measured."}, "notes": ["BoltzTraP2 interpolated the bands from 330 irreducible k-points. The sums over the Fermi surface are at 300 K, without spin–orbit coupling. The plasma frequency is Drude's, unscreened. All electrons are taken to have one mean free path λ, which isn't calculated. Correlations that make electrons heavier are left out."], "values": {"plasma_frequency_eV": 2.06, "rms_fermi_velocity_1e5_m_per_s": 2.65, "resistivity_times_mean_free_path_1e-16_ohm_m2": 33.3, "lowest_plasma_frequency_eV": 1.4, "highest_plasma_frequency_eV": 2.41, "resistivity_times_mean_free_path_along_best_axis_1e-16_ohm_m2": 23.6, "resistivity_times_mean_free_path_along_worst_axis_1e-16_ohm_m2": 73.1}, "structure": {"cell": {"a": 3.931, "b": 23.476, "c": 6.552}, "sites": [["Zr", "4a", 0, 0.0231, 0], ["Zr", "4a", 0, 0.3245, 0.027], ["Ir", "4a", 0, 0.097, 0.3601], ["Ir", "4a", 0, 0.2075, 0.2525], ["Ir", "4a", 0, 0.2068, 0.8362], ["Ir", "4a", 0, 0.3729, 0.5463], ["Ir", "4a", 0, 0.4443, 0.1649], ["Si", "4a", 0, 0.1119, 0.7473], ["Si", "4a", 0, 0.2674, 0.5433], ["Si", "4a", 0, 0.457, 0.7949]], "relaxed_in": "r²SCAN", "starting_structure": "a calculated one from the Alexandria database"}, "ground_state": {"method": "r²SCAN", "program": "dft", "energy_above_hull_meV_per_atom": 87, "magnetic_order": "none"}, "notes_on_the_results": {"notes": ["The plasma frequency is 2.41 eV along a, 2.23 along c and 1.40 along b, with a root mean square of 2.06. On their own k-mesh, these sums have 0.35 states per eV and atom at the Fermi level.", "The resistivity times λ is 23.6 × 10⁻¹⁶ Ω m² along a, 29.4 along c and 73.1 along b, with a harmonic mean of 33.3."]}, "run_times": {"this_property": ["r²SCAN single point with band energies, 5 runs (20 atoms, 144 k-points): from 25 s (bands at 62 k-points) to 87 s (bands at 320 k-points) on 16 vCPUs (AMD EPYC), summing to 5.2 min.", "BoltzTraP2, band interpolation and Boltzmann transport, 3 runs (20 atoms): from 3 s (8 bands, 62 irreducible k-points) to 3 s (7 bands, 330 irreducible k-points) on 4 vCPUs (AMD EPYC), summing to 9 s.", "Together these used 85 vCPU-minutes."]}}